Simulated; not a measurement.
{"formula": "Fe7Co2", "space_group": "P-3m1", "property": "optical response and colour of a metal", "method": {"name": "r²SCAN", "program": "dft", "known_error": "In our tests on 21 metals, its reflectance near 633 nm missed the measured one by 4 percentage points in the median, but by 19 to 28 in copper, TiN and AuAl₂, and in an earlier test by 38 in VN."}, "notes": ["The spectrum is that of independent particles, without local fields or spin–orbit coupling. The free electrons' damping isn't calculated, but taken as 0.1 eV. The transitions between bands are smeared by 0.1 eV, and their lifetimes, which would smooth peaks and dips, are left out.", "A reflectance is a flat surface's at normal incidence, and the colour is that of its mirror reflection in daylight. They and ε are means over polarisations. The film is free-standing and has that mean ε, and the sunlight is AM1.5G. The sphere is far smaller than the wavelength, and a value for a range is a mean over photon energy. The dip is the lowest clear local minimum from 390 to 750 nm, and its place is only rough.", "These are the figures of the magnetic order that is given, and can change much with that order. The plasma energy and colour can be far off if the moments are false.", "The lowest plasmon is taken as the first energy at which ε₁ rises through zero with an ε₂ under 2, or under 5 if that zero is sharp. The strongest peak of energy loss can lie far higher.", "The remaining notes are on the crystal's structure and ground state.", "r²SCAN puts the magnetic metals Cr, Fe and Co too low in energy beside many of their compounds, so one that has been made can seem unstable, most of all where that element is among its competing phases.", "r²SCAN can give a metal moments that are too large, or that the real one lacks, and can choose the wrong order."], "values": {"unscreened_plasma_energy_of_free_electrons_eV": 6.05, "least_unscreened_plasma_energy_over_polarisations_eV": 5.91, "polarisation_of_plasmon_and_onset": "none, as they are those of the mean ε", "lowest_plasmon_eV": 7.04, "interband_onset_eV": null, "reflectance_percent": {"450 nm": 51, "550 nm": 56, "633 nm": 56, "650 nm": 56}, "permittivity_at_633_nm": {"ε1": -1.7, "ε2": 22}, "dip_in_reflectance": {"wavelength_nm": 410, "reflectance_percent": 50}, "interband_ε2": {"0.5 eV": 31, "0.75 eV": 26, "1 eV": 29, "1.25 eV": 26, "1.5 eV": 23, "2 eV": 21, "3 eV": 15, "5 eV": 5.9}, "plasmonic_quality_−ε1/ε2_at_633_nm": 0.08, "colour_CIELAB": {"L*": 79, "a*": -1, "b*": 4, "C*": 4}, "sunlight_absorbed_by_an_opaque_piece_percent": 38, "daylight_through_a_10_nm_film_percent": 22, "width_of_hyperbolic_range_eV": 0.0, "absorption_of_a_small_sphere_in_water_um2_per_um3": {"400 to 700 nm": 15, "700 to 1350 nm": 5.4}, "mean_interband_ε2_from_800_to_2500_nm": 27}, "structure": {"cell": {"a": 4.012, "c": 7.4}, "sites": [["Fe", "1a", 0, 0, 0], ["Fe", "2c", 0, 0, 0.3305], ["Fe", "2d", "1/3", "2/3", 0.1106], ["Fe", "2d", "1/3", "2/3", 0.4495], ["Co", "2d", "1/3", "2/3", 0.778]], "relaxed_in": "r²SCAN", "starting_structure": "a calculated one from the Open Quantum Materials Database"}, "ground_state": {"method": "r²SCAN", "program": "dft", "energy_above_hull_meV_per_atom": 11, "magnetic_order": "ferromagnetic"}, "notes_on_the_results": {"notes": ["The free electrons' plasma energy is 6.05 eV (6.1 across c and 5.9 along c). With the transitions between bands, the lowest plasmon lies at 7.04 eV, where the mean ε₁ rises through zero and ε₂, with the free electrons' part, is 2.1. With such a loss a zero counts only if its width is under a fifth of its energy, and this one's width is 0.93 eV. By axis, the lowest plasmons are: 7.04 eV (a zero at 3.29 eV is too damped) across c and 7.04 eV (a zero at 3.03 eV is too damped) along c.", "Up to 8 eV, the mean ε₂ of the transitions between bands has a local peak of 6.5 at 7.7 eV. It is already over 1 at 0.3 eV, the lowest energy that is looked at, so no onset is given. A clear window, in which it stays under 1 just above the plasmon, is looked for only where the plasmon lies under 5 eV.", "The absorption of a small sphere of it in water has no strong, clear peak between 0.5 and 5 eV, but rises to 80 μm² per μm³ by 5 eV. The sphere's plasmon needs ε₁ near −3.5 and a small ε₂.", "From 3.03 eV to 3.21 eV, ε₁ is negative for one polarisation and positive for another, and that is the widest of several such stretches. But to count as hyperbolic it has to be larger in size than ε₂ in both, and no such range is 0.05 eV wide. Within that stretch it comes nearest at 3.15 eV, where ε is −0.29 + 16i across c and 0.30 + 16i along c."]}, "run_times": {"this_property": ["r²SCAN single point with independent-particle optics (9 atoms, 1,029 k-points, 80 empty bands, spin-polarised): 27 min on 16 vCPUs (AMD EPYC)."]}}